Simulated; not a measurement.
{"formula": "Mg14TiVO16", "space_group": "Pmmm", "property": "refractive index and optical absorption", "method": {"name": "r²SCAN+U by independent particles, moved to HSE06's gap, without excitons, local fields, phonons or spin–orbit coupling", "program": "dft", "known_error": "We have no test on magnets, and in our tests on 54 other crystals with direct gaps over 1.2 eV, it missed the refractive index measured below the gap by 3% on average."}, "notes": ["In a magnet one shift for all transitions is crude, and those within an ion's own shell, which colour many such crystals, are missing.", "HSE06 can hold up moments and open a false gap in a compound that is really a metal, as many with one d electron or a mixed valence are.", "The onsets share the error of HSE06's gap. In our tests on seven magnetic oxides of Ti or V, HSE06's gap was 0.9 to 2.2 eV wider than the measured one.", "The remaining notes are on the crystal's structure and ground state.", "In our tests on oxides, the gap in r²SCAN with a U missed measured ones by 0.5 eV on average, and was about as often too wide as too narrow.", "r²SCAN+U can choose the wrong magnetic order, or give one to a crystal that really has none."], "caution": "Some of these results are doubtful; see the notes after them.", "structure": {"cell": {"a": 4.229, "b": 8.49, "c": 8.457}, "sites": [["Mg", "1a", 0, 0, 0], ["Mg", "1c", 0, 0, 0.5], ["Mg", "2o", 0.5, 0.2474, 0], ["Mg", "2p", 0.5, 0.2483, 0.5], ["Mg", "2s", 0.5, 0, 0.2499], ["Mg", "2t", 0.5, 0.5, 0.2531], ["Mg", "4u", 0, 0.2478, 0.2494], ["Ti", "1e", 0, 0.5, 0], ["V", "1g", 0, 0.5, 0.5], ["O", "1b", 0.5, 0, 0], ["O", "1d", 0.5, 0, 0.5], ["O", "1f", 0.5, 0.5, 0], ["O", "1h", 0.5, 0.5, 0.5], ["O", "2m", 0, 0.2387, 0], ["O", "2n", 0, 0.2452, 0.5], ["O", "2q", 0, 0, 0.2516], ["O", "2r", 0, 0.5, 0.2506], ["O", "4v", 0.5, 0.2511, 0.2503]], "relaxed_in": "r²SCAN+U (U = 1.4 eV on Ti and 1 eV on V)", "starting_structure": "a calculated one from the Alexandria database"}, "values": {"refractive_index_at_long_wavelengths": 1.79, "electronic_permittivity": 3.22, "refractive_index_at_589_nm": 1.83, "refractive_index_at_589_nm_by_polarisation": {"along a": 1.83, "along b": 1.8, "along c": 1.84}, "birefringence_at_long_wavelengths": 0.03, "birefringence_at_589_nm": 0.045, "abbe_number": null, "onset_of_direct_absorption_at_1_per_μm_eV": 3.27, "onset_above_band_gap_eV": 1.5, "onset_of_direct_absorption_at_10_per_μm_eV": 3.77, "direct_absorption_at_589_nm_per_μm": 0.0095, "efficiency_of_an_ideal_solar_cell_0.5_μm_thick_by_direct_absorption_percent": 1.2}, "ground_state": {"method": "r²SCAN+U", "program": "dft", "energy_above_hull_meV_per_atom": 49, "magnetic_order": "antiferromagnetic"}, "notes_on_the_results": {"notes": ["Every transition is moved up by 0.34 eV, which makes the least direct gap 1.86 eV, as in HSE06. The band gap in HSE06 is 1.77 eV, and without phonons nothing is absorbed between the two. The calculated cell, of 64 atoms, is nearly 32 copies of a smaller one, whose bands it folds together, so the least direct gap here may be an indirect gap of that smaller cell.", "The transition across r²SCAN+U's least direct gap is forbidden or nearly so: its Kane energy 2|p|²/m is under 0.01 eV. No transition at that point up to 3.0 eV higher has a mean Kane energy of 1 eV.", "Direct absorption that is under 1 per μm, but can still matter in a thick piece, begins at the least direct gap of 1.86 eV.", "Some polarisation reaches 1 per μm at 3.26 eV, and each has done so by 4.87 eV. But they don't all reach it at once until 5.20 eV. By axis, it is first reached at 3.29 eV along a, 4.87 eV along b and 3.26 eV along c.", "Up to 9 eV, the mean ε₂, smoothed by 0.1 eV, has 5 peaks, of which the lowest in energy and the most prominent are 0.35 at 3.4 eV, 0.54 at 3.8 eV, 0.54 at 4.3 eV and 0.44 at 4.8 eV.", "Light of 589 nm lies above the direct gap, so the index there is the real part of a complex one, which we haven't tested and which can change fast with the wavelength. The mean index rises by 0.0261 from 656 to 486 nm, for an Abbe number of 31.6, which doesn't count, since the crystal absorbs at or near those wavelengths.", "Sunlight (AM1.5G) offers 20.4 mA/cm² above the band gap of 1.77 eV, of which a film 500 nm thick on a mirror, with no reflection at its front, absorbs 0.9 by direct transitions. With only the radiative loss of a perfect absorber with that gap, a film's efficiency would be 1.2%.", "The remaining notes are on the crystal's structure and ground state.", "The lowest calculated mixture of competing phases rests on the fitted energy of V, with which that metal's compounds are usually off by 0.1 eV for each of its atoms, and seldom by over 0.3. Alloys and other metal-rich compounds of V are left out in r²SCAN+U, and one of them might lower the mixture."]}, "run_times": {"this_property": ["HSE06 single point with band energies, 2 runs (64 atoms, 8 k-points, bands at 4 k-points, spin-polarised): 52 to 60 s each on 32 vCPUs (AMD EPYC).", "PBEsol+U single point, 2 runs (64 atoms, 4 k-points, spin-polarised): 19 to 20 s each on 4 vCPUs (AMD EPYC).", "PBEsol+U search for the lowest filling of the orbitals (64 atoms, 4 k-points, spin-polarised, light settings): 72 s on 16 vCPUs (AMD EPYC).", "r²SCAN+U single point with independent-particle optics (64 atoms, 96 k-points, 48-point k-mesh for the optics, 431 bands, k·p interpolation between the k-points, spin-polarised): 3.9 min on 16 vCPUs (AMD EPYC).", "r²SCAN+U single point with independent-particle optics (64 atoms, 96 k-points, 1 k-point for the optics, 102 empty bands, spin-polarised): 89 s on 16 vCPUs (AMD EPYC).", "Together these used 2.8 vCPU-hours."]}}